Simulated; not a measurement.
{"formula": "MgS", "space_group": "R3m", "property": "Pockels effect", "method": {"name": "r²SCAN perturbation theory for χ⁽²⁾, the Raman tensors, the Born charges and the vibrations at Γ, in a clamped cell at 0 K and at low optical frequency", "program": "The DFT code, with our own scripts for combining those by Veithen, Gonze and Ghosez's formula", "known_error": "In our tests on ten bulk crystals with gaps over 1.5 eV in r²SCAN, a main entry was typically 16% from the measured one and 0.6 to 1.3 times it, but three or four times off against films of AlN and GaN, and other entries were rougher."}, "notes": ["r is in Voigt's notation, with x along a and z along c. Symmetry gives the entries that aren't listed, and all change sign in the inverted crystal.", "Each largest value is over all polarisations of the light and directions of the field. The field's sense, which isn't given, is the one that makes r positive, and its parts' signs follow that.", "A field E changes the refractive index n by −n³rE/2.", "The remaining notes are on the crystal's structure and ground state.", "The gap in r²SCAN is typically 20 to 30% too narrow, by our tests."], "values": {"largest_r_pm_per_V": 1.3, "largest_n3r_pm_per_V": 9.67, "largest_n3r_over_the_permittivity_along_the_field_pm_per_V": 1.47, "of_the_largest_r": {"light_polarised": "along c", "field": "along c", "electrons_part_pm_per_V": 0.01, "ions_part_pm_per_V": 1.29, "clamped_permittivity_along_the_field": 6.6, "vibrations_that_give_most": [{"frequency_cm-1": 325, "part_pm_per_V": 1.27, "kinetic_energy": "57% on Mg and 43% on S"}]}, "r_pm_per_V": {"r33": 1.3, "r13": -0.31, "r51": -0.24, "r22": 0.05}, "electrons_parts_pm_per_V": {"r33": 0.01, "r13": 0.18, "r51": 0.18, "r22": -0.07}, "ions_parts_pm_per_V": {"r33": 1.29, "r13": -0.49, "r51": -0.42, "r22": 0.12}, "refractive_indices_for_light_polarised": {"across c": 1.933, "along c": 1.95}}, "measured": ["Measured on MgS (halite structure, Fm-3m): refractive index 2.27 (at 589 nm).", "Measured on MgS (Fm-3m): refractive index 2.268 (at 589 nm, 298 K).", "Measured on MgS (B1, Fm-3m): refractive index 2.271 (at 589 nm)."], "structure": {"cell": {"a": 4.022, "c": 48.572}, "sites": [["Mg", "3a", 0, 0, 0], ["Mg", "3a", 0, 0, 0.1332], ["Mg", "3a", 0, 0, 0.2663], ["Mg", "3a", 0, 0, 0.3999], ["Mg", "3a", 0, 0, 0.5331], ["S", "3a", 0, 0, 0.0505], ["S", "3a", 0, 0, 0.1837], ["S", "3a", 0, 0, 0.317], ["S", "3a", 0, 0, 0.4505], ["S", "3a", 0, 0, 0.5836]], "relaxed_in": "r²SCAN", "starting_structure": "a calculated one from the Alexandria database"}, "ground_state": {"method": "r²SCAN", "program": "dft", "energy_above_hull_meV_per_atom": 24, "magnetic_order": "none"}, "notes_on_the_results": {"notes": ["The electrons' response keeps r²SCAN's own gap, which is about 4.1 eV on its k-mesh, though a mesh can miss the band edges. The cell is clamped, as above its acoustic resonances, so the part that a piezoelectric strain adds is left out.", "The product n³r is largest for about the same light and field as r.", "The ratio of n³r to the clamped permittivity along the field is largest for about the same light and field as r.", "The remaining notes are on the crystal's structure and ground state.", "The crystal lies 24 meV per atom above another structure of this formula, a measured one (COD 9008672) in space group Fm-3m."]}, "run_times": {"this_property": ["r²SCAN DFPT Raman tensors and χ⁽²⁾ with their ground state (10 atoms, 16 k-points, 128-point k-mesh for the density and further k-points of its own for the field's response): 86 s on 16 vCPUs (Intel Xeon).", "r²SCAN DFPT Γ-point phonons, permittivity and Born charges with their ground state (10 atoms, 49 k-points, further k-points of its own for the field's response): 36 s on 16 vCPUs (Intel Xeon).", "Together these used 33 vCPU-minutes."]}}